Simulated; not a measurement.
{"formula": "SrCuSF", "space_group": "P4/nmm", "property": "point defect", "of": {"defect": "O on F's site"}, "method": {"name": "HSE06 supercell at one k-point, with the atoms held where r²SCAN left them after a search in PBEsol, and corrected for its size", "program": "VASP 6.6.1, with our DFT code for the band gap and the permittivities, and pydefect 0.10.1 for the correction", "known_error": "Only two deep acceptors' levels were checked, which were 0.06 and 0.13 eV deeper than measured."}, "notes": ["Charges from +1 to −1 were calculated, in a supercell of 64 atoms whose images lie 11.1 Å apart. There, at one mean-value k-point, away from Γ, VASP relaxed seven defect structures with PBEsol, and then, with r²SCAN, the best at each charge that the defect held. A relaxation stops, often at its first step in the second functional, once it is predicted to gain under 4 meV more in the first or 8 meV in the second, and that gain is counted. One that runs out of steps may have up to 50 meV left. The size correction (after Kumagai and Oba) uses a static permittivity of 10.9 to 13.3 by axis.", "Only the nearest neighbours are listed, so longer bonds may be left out.", "The remaining notes are on the crystal's structure and ground state.", "r²SCAN puts Cu's and Ag's filled d levels too high, so such a compound's gap is typically 0.6 to 1.1 eV too narrow, and can close."], "caution": "Some of these results are doubtful; see the notes after them.", "structure": {"origin_choice": 2, "cell": {"a": 3.935, "c": 8.664}, "sites": [["Sr", "2c", 0.25, 0.25, 0.3308], ["Cu", "2a", 0.75, 0.25, 0], ["S", "2c", 0.25, 0.25, 0.8396], ["F", "2b", 0.75, 0.25, 0.5]], "relaxed_in": "r²SCAN", "starting_structure": "a calculated one from the Materials Project"}, "values": {"host_band_gap_eV": 2.87, "stable_charges": [0, -1], "transition_levels": [{"charges": "0/-1", "above_valence_band_eV": 0.14, "below_conduction_band_eV": 2.73, "kind": "shallow acceptor"}]}, "ground_state": {"method": "r²SCAN", "program": "our DFT code", "energy_above_hull_meV_per_atom": 0, "magnetic_order": "none"}, "notes_on_the_results": {"notes": ["VASP then ran HSE06 on two of the defect's structures and on the perfect cell, with the atoms held. Those are the states that were stable in r²SCAN or might become so, and the hybrid hasn't tested any other charge. The valence-band top is the perfect cell's highest level, moved by r²SCAN's step from its k-point to the true top, and the gap of 2.9 eV is HSE06's by our DFT code.", "As the Fermi level rises through the gap, the defect's charge goes from 0 to −1. (0/−1) is shallow: no deeper state of its hole was found, and a hydrogen-like model with a calculated band mass of 1.6 free-electron masses binds it by roughly 0.14 eV. No positive state was found to be stable in the gap.", "Counting from the valence-band top, the study from r²SCAN's energies, in the same gap, has (0/−1) shallow, about 0.14 eV from the valence-band top by a hydrogen-like model.", "At a charge of −1, it has 4 Sr at 2.32 Å and 4 F at 2.87 Å, where F had 4 Sr at 2.45 Å and 4 F at 2.78 Å.", "In HSE06 some of the charge is in a band at a charge of 0, so that state is left out.", "These further numbers aren't settled. A state at a charge of 0 isn't counted, since some of the charge is in a band. If it is counted, then by HSE06's own states, at 0 and −1, (0/−1) lies 0.24 eV above the valence-band top. The energy of so spread a hole depends on the cell. At its one k-point, the perfect crystal's highest filled level lies 0.06 eV below the valence-band top, and the hole gains up to 0.12 eV by exchange with itself.", "A shallow level's depth isn't the hybrid's own, since the model takes its mass and permittivity from the study in r²SCAN. HSE06 often makes so wide a gap too narrow, by a few tenths of an eV or, in the widest, by over 2 eV, so levels may lie further from one edge or both than is given, and one just inside the true gap may be missed."]}, "run_times": {"this_property": ["Our DFT code, r²SCAN single point (8 atoms, 64 k-points): 7 s on 4 vCPUs (AMD EPYC).", "Our DFT code, HSE06 single point (8 atoms, 64 k-points): 14 s on 16 vCPUs (AMD EPYC).", "Our DFT code, r²SCAN single point with band energies (8 atoms, 128 k-points, bands at 4 k-points): 9 s on 4 vCPUs (AMD EPYC).", "Our DFT code, r²SCAN DFPT Γ-point phonons, permittivity and Born charges with their ground state (8 atoms, 100 k-points, further k-points of its own for the field's response): 30 s on 16 vCPUs (AMD EPYC).", "pydefect, finite-size charge corrections, 7 runs: 2 s each on 4 vCPUs, summing to 14 s.", "Its runs, timed or not, include those on the perfect crystal, and the semilocal search for the defect's structures."]}}